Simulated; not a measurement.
{"formula": "C12H16F6O6", "space_group": "P2_12_12", "property": "effective masses", "method": {"name": "r²SCAN+rVV10 without spin–orbit coupling or phonons, as the bare bands' conductivity masses, averaged over each edge's carriers at 300 K", "program": "The DFT code and BoltzTraP2 26.3.1"}, "notes": ["A carrier's mass is the harmonic mean over directions.", "The distance to the next band is the least at one k-point, among the states within 0.1 eV of the edge.", "A density-of-states mass gives the effective density of states at 300 K, and can lie under the conductivity mass where a band isn't parabolic.", "Values are capped at 50 mₑ. A heavier mass is only rough, and the interpolation's noise can make it far too light.", "Coordinates of k are in the reciprocal axes of the conventional cell.", "The remaining notes are on the crystal's structure and ground state.", "In a crystal of molecules, the gap in r²SCAN+rVV10 was typically 35 to 45% narrower than by G₀W₀ in our tests."], "caution": "Some of these results are doubtful; see the notes after them.", "values": {"electron_mass_mₑ": 6.0, "electron_masses_by_direction_mₑ": {"along a": 2.0, "along c": "over 50", "along b": "over 50"}, "electron_density_of_states_mass_mₑ": 14, "effective_density_of_conduction_states_at_300_K_per_cm3": 1.3e+21, "conduction_bottom_at": "near k = (0.43, 0, 0)", "distance_to_the_next_conduction_band_eV": 0.0, "hole_mass_mₑ": 27, "hole_masses_by_direction_mₑ": {"along c": 17, "along b": 32, "along a": 45}, "hole_density_of_states_mass_mₑ": 16, "effective_density_of_valence_states_at_300_K_per_cm3": 1.6e+21, "valence_top_at": "near k = (0.29, 0, 0)", "distance_to_the_next_valence_band_eV": 0.0}, "structure": {"cell": {"a": 4.938, "b": 19.305, "c": 7.799}, "sites": [["C", "4c", 0.0183, 0.1006, 0.409], ["C", "4c", 0.0315, 0.3987, 0.1001], ["C", "4c", 0.0555, 0.3218, 0.1465], ["C", "4c", 0.107, 0.9716, 0.4092], ["C", "4c", 0.1872, 0.8416, 0.4074], ["C", "4c", 0.2561, 0.813, 0.7], ["H", "4c", 0.0928, 0.7907, 0.4009], ["H", "4c", 0.0117, 0.2618, 0.9488], ["H", "4c", 0.1474, 0.6956, 0.1832], ["H", "4c", 0.154, 0.107, 0.5186], ["H", "4c", 0.143, 0.1073, 0.2943], ["H", "4c", 0.2379, 0.9774, 0.2964], ["H", "4c", 0.2377, 0.9777, 0.5217], ["H", "4c", 0.1671, 0.3469, 0.6963], ["O", "4c", 0.0454, 0.781, 0.7088], ["O", "4c", 0.1455, 0.3433, 0.4378], ["O", "4c", 0.1607, 0.2851, 0.0077], ["F", "4c", 0.1107, 0.5661, 0.2173], ["F", "4c", 0.0957, 0.5937, 0.9488], ["F", "4c", 0.2237, 0.9287, 0.9151]], "relaxed_in": "r²SCAN+rVV10", "starting_structure": "a measured one from the Crystallography Open Database"}, "ground_state": {"method": "r²SCAN+rVV10", "program": "dft", "energy_above_hull_meV_per_atom": 242, "magnetic_order": "none"}, "notes_on_the_results": {"notes": ["Electrons, whose edge lies at a point near k = (0.43, 0, 0): 2.03 mₑ along a, 220 along c and 600 along b, with a harmonic mean of 6.02. Their density-of-states mass, with all bands and valleys, is 13.7 mₑ. At the edge's own wavevector, the next band lies 0.01 eV higher. Among the states within 0.1 eV of the edge, that vertical distance falls to zero.", "The valence band comes within 0.02 eV of its top at a point near k = (0.43, 0, 0) too.", "HSE06 puts the conduction bottom near k = (0.45, 0.08, 0.06), so the electrons' masses may differ from these.", "HSE06 puts the valence top at Γ, so the holes' masses may differ from these.", "The remaining notes are on the crystal's structure and ground state.", "Its volume ends 6% smaller than in the measured structure from which it began. The calculation leaves out thermal and zero-point expansion."], "on_the_method": {"known_error": "We have no test on crystals of molecules or on bands as narrow as its electrons' and holes', whose masses depend strongly on the functional, and whose real carriers often hop as small polarons."}}, "run_times": {"this_property": ["r²SCAN+rVV10 single point with band energies, 6 runs (80 atoms, 18 k-points): from 16 s (bands at 2 k-points) to 9.3 min (bands at 320 k-points) on 16 vCPUs, summing to 19 min.", "BoltzTraP2, band interpolation and Boltzmann transport (80 atoms, 16 bands, 210 irreducible k-points): 6 s on 4 vCPUs (AMD EPYC).", "Together these used 5.0 vCPU-hours."]}}